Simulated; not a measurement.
{"formula": "Na3Pa2NbN6", "space_group": "C2/m", "property": "orbital make-up of the electronic states", "method": {"name": "r²SCAN, with Löwdin's projections of the states", "program": "our DFT code", "known_error": "In our tests on 61 crystals, our DFT code and VASP agreed within 0.05 eV on a centre and 1 point on a share nine times in ten, but another choice of orbitals often changes a share by 10 to 60% of itself, and typically moves a centre by 0.1 eV, or by 0.3 for an early metal's d and 0.7 for a metal's p."}, "notes": ["Our DFT code projects the states on free atoms' orbitals, made orthogonal by Löwdin's method, and our own script averages over energy, so counts and shares are approximate.", "A shell's centre is the mean energy of the middle 80% of its filled states, over all its element's atoms, and its marks are the means around their 10% and 90% points. Its count includes its share of the bonds, so a formally empty shell has one too.", "What a shell has below the lowest energy that is counted, as in the 2s bands of N, O and F, is left out, so its count can be short.", "Energies are from the valence-band top, and states are counted down to −12 eV. A shell may have gaps between its marks, so its centre is a mean and needn't be a level. Weight in a distant band can pull a mark far out, and the centre too.", "In reality the 5f states of Pa are much changed by spin–orbit coupling and by correlation, which are left out, so their figures are only a rough guide.", "The shares of the highest filled and the lowest empty state are means over any states that are degenerate with them. Those within 0.3 eV can differ, since a flatter band nearby can outweigh that state.", "The rest of the states lies in shells that aren't named, such as most elements' outer s, or in no orbital, as between the atoms. Most metals' empty p shells aren't projected on, so their neighbours' counts and shares take in part of that weight.", "The d shell of Pa is wide enough to take in part of the neighbours' states, so its weight in the filled states can be too high.", "The remaining notes are on the crystal's structure and ground state.", "Few compounds of Pa have been made, so a missing competing phase is likelier than usual.", "The gap in r²SCAN is typically 20 to 30% too narrow, by our tests.", "With spin–orbit coupling a gap in r²SCAN is usually too narrow, so it needn't be nearer the real one than the gap without."], "structure": {"cell": {"a": 5.915, "b": 10.262, "c": 5.969, "beta": 108.95}, "sites": [["Na", "2a", 0, 0, 0], ["Na", "4g", 0, 0.3435, 0], ["Pa", "4h", 0, 0.1669, 0.5], ["Nb", "2d", 0, 0.5, 0.5], ["N", "4i", 0.2444, 0, 0.6877], ["N", "8j", 0.22, 0.3419, 0.6886]], "relaxed_in": "r²SCAN", "starting_structure": "a calculated one from the Alexandria database"}, "values": {"filled_shells": {"Pa 6d": {"electrons_per_atom": 1.9, "centre_eV": -2.91, "lower_mark_eV": -5.5, "upper_mark_eV": -1.2}, "Pa 5f": {"electrons_per_atom": 1.6, "centre_eV": -1.45, "lower_mark_eV": -4.7, "upper_mark_eV": -0.4}, "Nb 4d": {"electrons_per_atom": 3.0, "centre_eV": -2.97, "lower_mark_eV": -5.7, "upper_mark_eV": -1.2}, "N 2p": {"electrons_per_atom": 4.0, "centre_eV": -1.98, "lower_mark_eV": -3.7, "upper_mark_eV": -0.4}}, "shares_within_0.3_eV_of_the_valence_band_top_percent": {"N 2p": 74, "Pa 5f": 13, "Pa 6d": 4, "Nb 4d": 1, "the rest": 8}, "shares_within_0.3_eV_of_the_conduction_band_bottom_percent": {"Nb 4d": 47, "Pa 5f": 33, "Pa 6d": 13, "N 2p": 5, "the rest": 2}, "shares_of_the_highest_filled_state_percent": {"N 2p": 84, "Pa 5f": 4, "Pa 6d": 2, "the rest": 10}, "shares_of_the_lowest_empty_state_percent": {"Nb 4d": 52, "Pa 5f": 29, "Pa 6d": 15, "N 2p": 1, "the rest": 3}}, "ground_state": {"method": "r²SCAN", "program": "our DFT code", "energy_above_hull_meV_per_atom": 29, "magnetic_order": "none"}, "run_times": {"this_property": ["Our DFT code, r²SCAN single point with density of states (12 atoms, 5×5×5 k-mesh, 1,210-point k-mesh for the density of states): 30 s on 16 vCPUs (Intel Xeon)."]}}